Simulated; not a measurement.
{"reaction": "Sn(NMe2)4 → Sn(NMe2)3 + NMe2", "what": "Loss of NMe2 from tetrakis(dimethylamido)tin (TDMASn) as a radical, in the gas", "ligands": {"NMe2": "dimethylamido"}, "about": "Each species is calculated as one uncharged molecule in vacuum, in its lowest form found, whatever its form in a real solid, liquid or vapour. Molecules are chosen to fill series, and some have never been made.", "series": ["Loss of NMe2 from M(NMe2)4 as a radical, in the gas", "Loss of X from Sn(NMe2)3X as a radical, in the gas", "Loss of X from SnX4 as a radical, in the gas", "Loss of NMe2 from Sn(NMe2)3Z as a radical, in the gas", "Loss of NMe2 from Sn(NMe2)Z3 as a radical, in the gas", "Loss of NMe2 from Sn(NMe2)ₙMe₄₋ₙ as a radical, in the gas", "Loss of NMe2 from Sn(NMe2)ₙ(OH)₄₋ₙ as a radical, in the gas", "Loss of NMe2 from Sn(NMe2)ₙ(NH2)₄₋ₙ as a radical, in the gas", "Loss of NMe2 from Sn(NMe2)ₙ(OiPr)₄₋ₙ as a radical, in the gas", "Loss of NMe2 from Sn(NMe2)ₙCl₄₋ₙ as a radical, in the gas", "Loss of NMe2 from Sn(NMe2)ₙH₄₋ₙ as a radical, in the gas", "Loss of NMe2 from Sn(NMe2)ₙ as a radical, in the gas"], "method": {"program": "The DFT code, in Gaussian basis sets, with all electrons and scalar relativity (X2C).", "structures": "Shapes, conformers and spins were searched with the learned potential OrbMol-v2. The lowest few of each spin were then relaxed in PBE0-D3(BJ), which also gave the harmonic vibrations. That used x2c-TZVPPall on C and H, and the energies' basis on other atoms.", "energies": "Single points on those structures, each with a search for lower electronic states, in x2c-TZVPPall (quadruple zeta from K on) with added diffuse functions, and with no counterpoise correction. Open shells are unrestricted, and so is a singlet where that lowers it. Each species has the spin that is lowest in ωB97M-V, which is the main method. ωB97M(2) is a double hybrid.", "CCSD(T)": "On restricted Hartree–Fock orbitals, in x2c-TZVPPall, plus MP2's change on going to x2c-QZVPPall with added diffuse functions. Hf to Hg instead have cc-pwCVTZ-PP and cc-pwCVQZ-PP, with core potentials. The valence is correlated, with any shells just under it, and the rest is frozen. It isn't extrapolated to a complete basis.", "thermal_terms": "An ideal gas at 1 bar, of rigid rotors with PBE0-D3(BJ)'s unscaled harmonic vibrations. The entropy of modes under about 100 cm⁻¹ is damped by Grimme's formula. Only one conformer counts, so entropies and free energies of floppy molecules are rough. All the methods share these terms, and the spin–orbit shift.", "charges_and_bond_orders": "Intrinsic charges and spin populations come from the DFT code's own form of intrinsic atomic orbitals, and bond orders are Wiberg–Mayer indices in similar orbitals.", "spin_orbit_coupling": "Its shift is that of self-consistent two-component PBE0, in a triple-zeta basis with spin–orbit core potentials on heavy atoms. A light degenerate radical has its first-order lowering instead, and a free F, Cl or Br atom has its hydride's shift plus that lowering (an atom's from the DFT code's built-in PBE atom)."}, "check_against_measurements": "This reaction counts as unchecked, as the check had too few cases like it. On 36 measured main-group bond enthalpies (nearly all to H, halogens or alkyls, and none of them to Ga or In), ωB97M-V is off by a mean of 10 kJ/mol (3.1%), and passes the marks that were set beforehand.", "check_of_the_search": "Of 139 random reactions that were searched again, with 2.5 times the effort and other random starts, 0 of 263 species and 2 of 32 saddles came out over 4 kJ/mol lower. The largest fall in a barrier was 41 kJ/mol (13%). The reaction enthalpies moved by a mean of 0.1 kJ/mol (0.04%). That leaves out 1 whose repeat hadn't ended.", "products_less_reactants": {"enthalpy_at_298_K_kJ_per_mol": {"ωB97M-V": 238.3, "PBE0-D3(BJ)": 210.8, "r²SCAN-D4": 179.6, "ωB97M(2)": 243.9, "CCSD(T)": 243.3}, "agreement": "The 5 values agree on its sign. They span 64 kJ/mol, or 27% of ωB97M-V's.", "its_parts_kJ_per_mol": {"ωB97M-V electronic energy": 252.0, "spin–orbit shift": -0.2, "PBE0-D3(BJ) zero-point energy": -15.2, "heating to 298 K": 1.6}, "PBE0-D3(BJ)_entropy_at_298_K_J_per_mol_K": 204, "ωB97M-V_Gibbs_energy_at_1_bar_kJ_per_mol": {"298 K": 178, "500 K": 135, "700 K": 92}, "D3(BJ)_dispersion's_part_of_PBE0's_value_kJ_per_mol": 21.5}, "the_broken_bond_in_PBE0-D3(BJ)": {"ligand": "NMe2", "distances_Å": {"Sn–N": 2.023}, "bond_order": 0.78, "relaxed_force_constant_N_per_m": 256, "ligand's_intrinsic_charge_e": -0.37, "ligand's_Bader_charge_e": -0.54, "electronic_energy_to_part_the_unrelaxed_fragments_kJ_per_mol": 260, "their_relaxation_afterwards_kJ_per_mol": {"the rest": -36, "the ligand": -2}}, "ceilings_on_the_rate": {"method": "A rough ceiling, as no path was searched: the equilibrium constant, times the rate at which the two products would rejoin if every collision of hard spheres 5 Å across did so, and at most kT/h. A barrier to rejoining, a change of spin or the need to line up makes the real rate lower, perhaps by powers of ten. It's the forward rate alone, in the high-pressure limit, so a small molecule at a reactor's pressure can be far slower, and a surface far faster. The rates aren't checked against measurements, and an error of 10 kJ/mol changes one 8-fold at 300 °C. The methods share their entropies, whose error can be tenfold too, and isn't in the spread.", "200 °C": {"log10_of_the_rate_per_s": {"ωB97M-V": -5.7, "PBE0-D3(BJ)": -2.7, "r²SCAN-D4": 0.8, "ωB97M(2)": -6.3, "CCSD(T)": -6.3}, "spread_across_methods_in_powers_of_ten": 7.1, "in_ωB97M-V": {"set_by": "the products' parting", "ΔH_kJ_per_mol": 237, "log10_of_the_prefactor_of_exp(−ΔH/RT)_per_s": 20.5}}, "300 °C": {"log10_of_the_rate_per_s": {"ωB97M-V": -1.1, "PBE0-D3(BJ)": 1.4, "r²SCAN-D4": 4.2, "ωB97M(2)": -1.6, "CCSD(T)": -1.6}, "spread_across_methods_in_powers_of_ten": 5.9, "in_ωB97M-V": {"set_by": "the products' parting", "ΔH_kJ_per_mol": 236, "log10_of_the_prefactor_of_exp(−ΔH/RT)_per_s": 20.4}}, "400 °C": {"log10_of_the_rate_per_s": {"ωB97M-V": 2.1, "PBE0-D3(BJ)": 4.2, "r²SCAN-D4": 6.7, "ωB97M(2)": 1.7, "CCSD(T)": 1.7}, "spread_across_methods_in_powers_of_ten": 5.0, "in_ωB97M-V": {"set_by": "the products' parting", "ΔH_kJ_per_mol": 235, "log10_of_the_prefactor_of_exp(−ΔH/RT)_per_s": 20.3}}}, "species": [{"species": "Sn(NMe2)4", "name": "tetrakis(dimethylamido)tin (TDMASn)", "formula": "C8H24N4Sn", "spin": "singlet", "starts_relaxed": {"by the learned potential": 32, "by DFT, until clearly higher": 2}, "in_PBE0-D3(BJ)": {"bonds_to_the_centre": [{"ligand": "NMe2", "count": 4, "distances_Å": {"Sn–N": 2.022}, "bond_order": 0.78, "relaxed_force_constant_N_per_m": 256, "ligand's_intrinsic_charge_e": -0.37}], "angles_degrees": {"N–Sn–N": [104, 105, 120]}, "centre's_charge_e": {"intrinsic": 1.48, "Bader": 2.17}, "dipole_moment_D": 0.0, "highest_filled_level_eV": -5.77, "orbital_gap_eV": 5.5, "zero_point_energy_kJ_per_mol": 857.6, "entropy_at_298_K_J_per_mol_K": 597, "strongest_harmonic_infrared_bands_[cm⁻¹,km/mol]": [[987, 449], [1232, 249], [2955, 856], [3007, 462], [3108, 113]], "atoms_Å": "Sn 0.000 0.000 0.000; C 2.194 2.009 -0.328; N 0.949 1.750 0.354; C 0.155 2.944 0.525; H 2.751 1.083 -0.484; H 2.825 2.681 0.270; H 2.054 2.486 -1.311; H -0.061 3.456 -0.426; H -0.799 2.711 1.002; H 0.681 3.663 1.167; C -2.097 0.410 -2.096; N -0.892 -0.321 -1.787; C -0.058 -0.526 -2.946; H -2.684 0.592 -1.194; H -1.898 1.386 -2.568; H -2.724 -0.163 -2.792; H 0.867 -1.038 -2.674; H 0.216 0.415 -3.449; H -0.578 -1.148 -3.686; C 2.402 -1.332 1.188; N 1.461 -1.395 0.096; C 1.142 -2.752 -0.280; H 2.588 -0.297 1.481; H 3.364 -1.772 0.890; H 2.060 -1.878 2.082; H 2.037 -3.266 -0.654; H 0.393 -2.770 -1.074; H 0.753 -3.350 0.560; C -2.501 -1.083 1.237; N -1.518 -0.032 1.337; C -1.237 0.332 2.705; H -2.659 -1.370 0.196; H -3.466 -0.744 1.639; H -2.220 -1.990 1.796; H -0.908 -0.522 3.318; H -2.136 0.745 3.183; H -0.458 1.095 2.752"}}, {"species": "Sn(NMe2)3", "name": "tris(dimethylamido)tin", "formula": "C6H18N3Sn", "spin": "doublet", "⟨S²⟩_in_ωB97M-V": 0.764, "starts_relaxed": {"by the learned potential": 32, "by DFT, until clearly higher": 2}, "in_PBE0-D3(BJ)": {"bonds_to_the_centre": [{"ligand": "NMe2", "count": 3, "distances_Å": {"Sn–N": 2.069}, "bond_order": 0.83, "relaxed_force_constant_N_per_m": 189, "ligand's_intrinsic_charge_e": -0.3}], "angles_degrees": {"N–Sn–N": [101]}, "centre's_charge_e": {"intrinsic": 0.9, "Bader": 1.41}, "centre's_intrinsic_spin_population": 0.34, "dipole_moment_D": 0.36, "highest_filled_level_eV": -5.2, "orbital_gap_eV": 2.3, "zero_point_energy_kJ_per_mol": 639.6, "entropy_at_298_K_J_per_mol_K": 522, "strongest_harmonic_infrared_bands_[cm⁻¹,km/mol]": [[975, 198], [1231, 113], [1449, 114], [2956, 1004], [3004, 256]], "atoms_Å": "Sn 0.000 0.000 0.000; C -1.165 -0.045 2.796; N -1.514 -0.145 1.403; C -2.623 -1.034 1.175; H -0.318 0.631 2.938; H -0.903 -1.011 3.254; H -2.011 0.361 3.367; H -3.508 -0.668 1.715; H -2.440 -2.062 1.525; H -2.865 -1.068 0.112; C -0.984 -2.053 -2.000; N -0.987 -0.644 -1.701; C -0.980 0.171 -2.887; H -1.888 -2.320 -2.564; H -0.982 -2.646 -1.082; H -0.121 -2.371 -2.605; H -0.108 -0.006 -3.536; H -1.872 -0.046 -3.492; H -1.003 1.228 -2.617; C -0.476 2.938 0.684; N 0.031 2.044 -0.324; C 1.142 2.603 -1.050; H 0.277 3.221 1.437; H -0.819 3.870 0.214; H -1.324 2.484 1.197; H 1.509 1.901 -1.802; H 1.992 2.880 -0.407; H 0.827 3.515 -1.575"}}, {"species": "NMe2", "name": "dimethylaminyl radical", "formula": "C2H6N", "smiles": "C[N]C", "spin": "doublet", "⟨S²⟩_in_ωB97M-V": 0.754}], "run_times": ["search over shapes, conformers and spins, with the learned potential OrbMol-v2, 3 runs (9 to 37 atoms): 11 to 525 s each on 4 vCPUs (AMD EPYC).", "PBE0-D3(BJ) relaxations and vibrations, in the DFT code, 2 runs (28 to 37 atoms): 335 to 373 s each on 16 vCPUs (AMD EPYC).", "single points in four functionals, with PBE0's charges and bond orders, in the DFT code, 2 runs (28 to 37 atoms): 77 to 146 s each on 16 vCPUs (AMD EPYC).", "PBE0-D3(BJ) relaxations and vibrations, in the DFT code (9 atoms): 16 s on 4 vCPUs (AMD EPYC).", "single points in four functionals, with PBE0's charges and bond orders, in the DFT code (9 atoms): 31 s on 4 vCPUs (AMD EPYC).", "PBE0 single points without and with spin–orbit coupling, in the DFT code (37 atoms): 18 s on 16 vCPUs (AMD EPYC).", "CCSD(T) in a triple-zeta basis, and MP2 in a quadruple-zeta one, in the DFT code (37 atoms): 81 s on one H200.", "PBE0 single points without and with spin–orbit coupling, in the DFT code (28 atoms): 111 s on 8 vCPUs (AMD EPYC).", "CCSD(T) in a triple-zeta basis, and MP2 in a quadruple-zeta one, in the DFT code (28 atoms): 130 s on one H100.", "PBE0 single points without and with spin–orbit coupling, in the DFT code (9 atoms): 23 s on 4 vCPUs (AMD EPYC).", "CCSD(T) in a triple-zeta basis, and MP2 in a quadruple-zeta one, in the DFT code (9 atoms): 28 s on 8 vCPUs (AMD EPYC).", "PBE0-D3(BJ) single points of the two unrelaxed fragments, in the DFT code (28 atoms): 8 s on 8 vCPUs (AMD EPYC)."]}